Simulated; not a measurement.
{"formula": "C24H10Br2F8N4", "space_group": "P-1", "property": "spin–orbit splittings at the band edges", "method": {"name": "r²SCAN with spin–orbit coupling", "program": "dft", "known_error": "In our tests on 11 semiconductors with no atom heavier than tellurium, r²SCAN's split-off energies were typically 5% under the measured ones (in Carrier and Wei, arXiv:cond-mat/0403409), while its gaps are usually too narrow, and its spin splittings have had only one test against measurement (Sakano et al., arXiv:1205.3005)."}, "notes": ["The bands, and so the gap, were made self-consistent with spin–orbit coupling, with no atom moved.", "The crystal has an inversion, which with time reversal keeps every level twofold, so no band's spins are split.", "Coordinates of k are in the reciprocal axes of the conventional cell.", "The remaining notes are on the crystal's structure and ground state.", "In a crystal of molecules, the gap in r²SCAN+rVV10 was typically 35 to 45% narrower than by G₀W₀ in our tests."], "structure": {"cell": {"a": 5.991, "b": 8.033, "c": 11.905, "alpha": 71.67, "beta": 84.94, "gamma": 80.83}, "sites": [["C", "2i", 0.0146, 0.0764, 0.4577], ["C", "2i", 0.0112, 0.9974, 0.8278], ["C", "2i", 0.0381, 0.1402, 0.0725], ["C", "2i", 0.1126, 0.6266, 0.6782], ["C", "2i", 0.1212, 0.7139, 0.9736], ["C", "2i", 0.1612, 0.7742, 0.5839], ["C", "2i", 0.2277, 0.9854, 0.7761], ["C", "2i", 0.2835, 0.4868, 0.7191], ["C", "2i", 0.3416, 0.7002, 0.9221], ["C", "2i", 0.3825, 0.7692, 0.5346], ["C", "2i", 0.3881, 0.8411, 0.8219], ["C", "2i", 0.4599, 0.3775, 0.4194], ["H", "2i", 0.0554, 0.378, 0.2798], ["H", "2i", 0.1803, 0.0939, 0.4145], ["H", "2i", 0.2508, 0.3724, 0.7931], ["H", "2i", 0.2885, 0.3852, 0.4578], ["H", "2i", 0.4313, 0.8765, 0.4602], ["N", "2i", 0.4781, 0.4341, 0.0432], ["N", "2i", 0.4939, 0.4835, 0.672], ["Br", "2i", 0.2052, 0.8039, 0.2363], ["F", "2i", 0.0587, 0.5892, 0.0689], ["F", "2i", 0.2422, 0.1324, 0.0178], ["F", "2i", 0.2829, 0.1132, 0.6798], ["F", "2i", 0.4085, 0.1652, 0.2328]], "relaxed_in": "r²SCAN+rVV10", "starting_structure": "a measured one from the Crystallography Open Database"}, "values": {"r²SCAN_gap_without_the_coupling_eV": 2.07, "r²SCAN_gap_with_the_coupling_eV": 2.07, "valence_top_at": "zone-boundary point k = (0.5, 0.5, 0.5)", "conduction_bottom_at": "zone-boundary point k = (0.5, 0, 0.5)", "valence_spin_splitting_meV": 0, "valence_spin_splitting_coefficient_α_eV_Å": 0, "conduction_spin_splitting_meV": 0, "conduction_spin_splitting_coefficient_α_eV_Å": 0}, "ground_state": {"method": "r²SCAN+rVV10", "program": "dft", "energy_above_hull_meV_per_atom": 380, "magnetic_order": "none"}, "notes_on_the_results": {"notes": ["Without the coupling, neither edge is a threefold level that lies clear of the other bands, so no split-off energy is given.", "The remaining notes are on the crystal's structure and ground state.", "Its volume ends 6% smaller than in the measured structure from which it began. The calculation leaves out thermal and zero-point expansion."]}, "run_times": {"this_property": ["r²SCAN single point, 2 runs (48 atoms): 6 s (24 k-points) and 15 s (84 k-points) on 16 vCPUs (AMD EPYC).", "r²SCAN single point with band energies, 3 runs (48 atoms, 24 k-points): from 13 s (bands at 45 k-points) to 24 s (bands at 111 k-points) on 16 vCPUs (AMD EPYC), summing to 51 s.", "r²SCAN+SOC single point with band energies (48 atoms, 24 k-points, with a search for the band edges over many further k-points): 37 s on 16 vCPUs (AMD EPYC).", "Together these used 29 vCPU-minutes."]}}